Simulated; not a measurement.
{"formula": "Ba2MgSbAs", "space_group": "Cmc2_1", "property": "Seebeck coefficient against doping and temperature", "of": {"carriers": "electrons"}, "method": {"name": "Boltzmann equation at a constant relaxation time, on HSE06's bands with spin–orbit coupling, as our own script fitted them to its levels and r²SCAN's", "program": "The DFT code and BoltzTraP2 26.3.1", "known_error": "In our only tests with gaps over 1 eV in r²SCAN, on three oxides and TiCoSb, whose gaps reach 2.2 eV, it fell short of all 14 measured coefficients, typically by a third. Our checks add no k-points between the lines that a note describes, so a value can occasionally be off by several times what they show, above all where many bands cross near an edge, as in a supercell."}, "notes": ["Each mass is that of one parabolic band with as many electrons and the same conductivity or Seebeck coefficient.", "The values without an axis are for grains of all orientations side by side.", "While one sign of carrier conducts, the coefficient depends on how the relaxation time changes with energy, and not on its length. The second set of values has scattering in proportion to the density of states, which in doped crystals missed measurements by more, nearly always falling short, and sometimes had the wrong sign.", "Doping only moves the Fermi level in the static crystal's bands, which is crude at 10²¹ per cm³. Phonon drag and polarons are left out, and whether the crystal can be so doped or so heated isn't calculated.", "The remaining notes are on the crystal's structure and ground state.", "Without spin–orbit coupling, a narrow gap in r²SCAN+rVV10 of a compound of Sb, Te, Hg or Tl can be too wide as well as too narrow.", "With spin–orbit coupling a gap in r²SCAN+rVV10 is usually too narrow, so it needn't be nearer the real one than the gap without."], "values": {"net_doping_per_cm3": [1e+18, 1e+19, 1e+20, 1e+21], "seebeck_coefficient_microvolt_per_K": {"300 K": [-390, -201, -65, -33], "600 K": [-485, -291, -125, -60], "900 K": [-552, -356, -181, -83]}, "seebeck_coefficient_with_scattering_by_density_of_states_microvolt_per_K": {"300 K": [-341, -155, -37, -11], "600 K": [-428, -234, -70, -8], "900 K": [-479, -283, -102, -6]}, "seebeck_coefficient_by_axis_microvolt_per_K": {"a": {"300 K": [-390, -201, -65, -30], "600 K": [-485, -291, -124, -55], "900 K": [-549, -353, -177, -74]}, "b": {"300 K": [-387, -198, -63, -29], "600 K": [-481, -286, -118, -60], "900 K": [-543, -348, -171, -85]}, "c": {"300 K": [-390, -201, -67, -39], "600 K": [-489, -295, -133, -72], "900 K": [-566, -372, -201, -101]}}, "conductivity_over_relaxation_time_1e18_per_ohm_m_s": {"300 K": [0.074, 0.73, 6.6, 43], "600 K": [0.069, 0.68, 6.3, 42], "900 K": [0.063, 0.62, 5.8, 40]}, "conductivity_over_relaxation_time_by_axis_1e18_per_ohm_m_s": {"a": {"300 K": [0.14, 1.4, 13, 76], "600 K": [0.13, 1.3, 12, 74], "900 K": [0.12, 1.2, 11, 70]}, "b": {"300 K": [0.035, 0.34, 3.0, 15], "600 K": [0.032, 0.31, 2.8, 15], "900 K": [0.028, 0.28, 2.5, 15]}, "c": {"300 K": [0.044, 0.43, 4.0, 38], "600 K": [0.041, 0.41, 3.8, 36], "900 K": [0.039, 0.39, 3.7, 34]}}, "undoped_seebeck_coefficient_microvolt_per_K": {"600 K": -275, "900 K": -234}, "undoped_seebeck_coefficient_with_scattering_by_density_of_states_microvolt_per_K": {"600 K": -624, "900 K": -490}, "undoped_seebeck_coefficient_by_axis_microvolt_per_K": {"a": {"600 K": -452, "900 K": -368}, "b": {"600 K": 130, "900 K": 62}, "c": {"600 K": -182, "900 K": -150}}, "undoped_conductivity_over_relaxation_time_1e18_per_ohm_m_s": {"600 K": 2.1e-05, "900 K": 0.0022}, "undoped_conductivity_over_relaxation_time_by_axis_1e18_per_ohm_m_s": {"a": {"600 K": 3.7e-05, "900 K": 0.0039}, "b": {"600 K": 1.3e-05, "900 K": 0.0013}, "c": {"600 K": 1.3e-05, "900 K": 0.0015}}, "undoped_carriers_of_each_sign_per_cm3": {"600 K": 190000000000000.0, "900 K": 2.3e+16}, "fermi_level_above_the_conduction_band_bottom_eV": {"300 K": [-0.05, 0.02, 0.16, 0.48], "600 K": [-0.16, -0.04, 0.14, 0.47], "900 K": [-0.3, -0.11, 0.1, 0.45]}, "conductivity_mass_in_electron_masses": {"300 K": [0.38, 0.39, 0.43, 0.65], "600 K": [0.41, 0.41, 0.45, 0.67], "900 K": [0.45, 0.45, 0.49, 0.71]}, "seebeck_mass_in_electron_masses": {"300 K": [0.45, 0.45, 0.48, 1.1], "600 K": [0.47, 0.47, 0.51, 1.0], "900 K": [0.53, 0.53, 0.58, 0.97]}, "highest_power_factor_over_relaxation_time_1e10_W_per_m_K2_s": {"300 K": 5.1, "600 K": 16, "900 K": 28}, "doping_at_that_power_factor_per_cm3": {"300 K": 7e+20, "600 K": 8e+20, "900 K": 7e+20}, "seebeck_coefficient_at_that_power_factor_microvolt_per_K": {"300 K": -41, "600 K": -68, "900 K": -95}, "with_a_coefficient_of_at_least_100_microvolt_per_K": {"highest_power_factor_over_relaxation_time_1e10_W_per_m_K2_s": {"300 K": 3.3, "600 K": 10, "900 K": 28}, "doping_at_that_power_factor_per_cm3": {"300 K": 3e+19, "600 K": 2e+20, "900 K": 6e+20}, "seebeck_coefficient_at_that_power_factor_microvolt_per_K": {"300 K": -129, "600 K": -101, "900 K": -100}}, "gap_of_these_bands_eV": 1.24}, "structure": {"cell": {"a": 4.781, "b": 18.314, "c": 7.948}, "sites": [["Ba", "4a", 0, 0.0312, 0], ["Ba", "4a", 0, 0.1958, 0.2936], ["Mg", "4a", 0, 0.4087, 0.1375], ["Sb", "4a", 0, 0.1695, 0.723], ["As", "4a", 0, 0.4449, 0.7957]], "relaxed_in": "r²SCAN+rVV10", "starting_structure": "a calculated one from the Open Quantum Materials Database"}, "ground_state": {"method": "r²SCAN+rVV10", "program": "dft", "energy_above_hull_meV_per_atom": 30, "magnetic_order": "none"}, "notes_on_the_results": {"notes": ["The bands are r²SCAN's, corrected by a fit to HSE06's own levels at 42 k-points. Near the edges the fit misses a point that is left out of it by about 3 meV, on average.", "The bands have a gap of 1.24 eV, against a gap of 1.04 eV in r²SCAN with spin–orbit coupling.", "Within 0.3 eV of their bottom, the conduction bands have minima at the zone-boundary point k = (0, 1, 0) (one valley). Here k is in the reciprocal axes of the conventional cell. Valleys with a barrier of under 15 meV between them count as one. Where two bands cross, the interpolation can make the crossing look like a valley.", "The sums count the calculated bands' states within 1.2 eV of the band edges, with BoltzTraP2's limit on the Fermi function's argument (fd._FD_XMAX) set to 60. For the second set, our script finds the mean squared velocity at each energy in bins of 0.005 meV, on up to eight randomly shifted k-meshes.", "BoltzTraP2 interpolated the bands from 327 k-points that symmetry leaves distinct, and misses further points near the edges by about 1 meV. The crystal's lattice planes lie up to 9.2 Å apart, so each k-point near a band edge was put on a line of 16 across the zone, at right angles to those planes. As a check, the sums were repeated with lines of half as many, and with a Fourier series that is smoother from one line to the next, each time with other random shifts. That changes the given tables of Seebeck coefficients and conductivities by 5% or less, with a coefficient's size taken as at least 86 μV/K and at most 500.", "The undoped values hang on the gap, and the coefficient above all on the assumption that electrons and holes have the same relaxation time. At 600 and 900 K they hold only for a perfect crystal, since a real one's defects can outnumber so few carriers. At 300 K so few carriers cross the gap that they aren't given.", "The highest power factor is sought among the dopings of 10¹⁷ to 10²¹ per cm³ that give the coefficient the carriers' own sign, and leave the Fermi level within 0.5 eV of the gap. At 300, 600 and 900 K its coefficient is under 100 μV/K in size, so the carriers' own conduction of heat would leave a poor thermoelectric."]}, "run_times": {"this_property": ["r²SCAN single point, 2 runs (10 atoms): 14 s (36 k-points) and 31 s (144 k-points) on 4 vCPUs (AMD EPYC).", "r²SCAN single point with band energies (10 atoms, 36 k-points, bands at 62 k-points): 15 s on 16 vCPUs (AMD EPYC).", "r²SCAN single point with band energies, 3 runs (10 atoms, 36 k-points): from 14 s (bands at 8 k-points) to 22 s (bands at 17 k-points) on 4 vCPUs (AMD EPYC), summing to 51 s.", "r²SCAN+SOC single point with band energies, 6 runs (10 atoms, 36 k-points): from 11 s (bands at 9 k-points) to 66 s (bands at 30 k-points) on 16 vCPUs, summing to 2.8 min.", "Gaussian-process model of a hybrid's correction to the bands, 3 runs: 1 to 2 s each on 4 vCPUs (AMD EPYC), summing to 5 s.", "HSE06+SOC single point with band energies, 4 runs (10 atoms, 36 k-points, light settings): from 1.7 min (bands at 6 k-points) to 4.8 min (bands at 9 k-points) on 32 vCPUs, summing to 12 min.", "r²SCAN+SOC single point with band energies, 2 runs (10 atoms, 36 k-points): 97 s (bands at 102 k-points) and 2.5 min (bands at 103 k-points) on 16 vCPUs (Intel Xeon).", "BoltzTraP2, band interpolation and Boltzmann transport, 3 runs (10 atoms, 20 bands): from 11 s (327 irreducible k-points) to 17 s (218 irreducible k-points) on 4 vCPUs (AMD EPYC), summing to 42 s.", "BoltzTraP2, band interpolation and search for valleys (10 atoms, 20 bands, 128 irreducible k-points): 3 s on 4 vCPUs (AMD EPYC).", "Together these used 8.2 vCPU-hours."]}}